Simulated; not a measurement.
{"formula": "Tl3Y3SnS8", "space_group": "R-3m", "property": "relaxed structure and formation energy", "method": {"name": "r²SCAN+rVV10", "program": "our DFT code"}, "notes": ["A learned potential took the relaxation's first steps, and DFT finished it. No distortion of lower symmetry was looked for, except any that an order of spins or orbitals brings, so the crystal may be unstable against one.", "The values with spin–orbit coupling rest on a further run, with no atom moved. All the others leave it out. In our tests on six compounds, our DFT code and VASP differed by 0.01 eV per atom on average in the coupling's effect on the formation energy.", "The hull is built from a list of measured and predicted phases of these elements, in the same method. Most of those were relaxed by a learned potential and then loosely by DFT, which in a few left the potential's cell as it was.", "In our tests the cohesive energies of 22 transition metals missed by 0.4 eV per atom on average, and a compound carries its elements' errors in proportion.", "Without spin–orbit coupling, which lowers free atoms of Tl, Pb, Bi and Po, the cohesive energy is too high.", "A label such as S1 counts that element's sites, in the structure's order.", "Our list of phases has no other structure of this formula, so none was compared."], "caution": "Some of these results are doubtful; see the notes after them.", "values": {"formation_energy_eV_per_atom": -1.456, "energy_above_hull_meV_per_atom": 37, "cohesive_energy_eV_per_atom": 4.67, "band_gap_eV": 0.23, "gap_is_direct": false, "least_direct_gap_eV": 0.27, "density_g_per_cm3": 5.15, "volume_Å3_per_atom": 26.97, "magnetic_order": "none", "formation_energy_with_spin_orbit_eV_per_atom": -1.423, "band_gap_with_spin_orbit_eV": 0.22, "least_direct_gap_with_spin_orbit_eV": 0.26, "dimensions_of_bonding": 3, "is_polar": false, "nearest_neighbours_Å": {"Sn–S": 2.6, "Y–S": 2.72, "Tl–S": 3.2}, "neighbours": {"Tl": "6 S (4 at 3.20 and 2 at 3.22 Å)", "Y": "6 S (2 at 2.72 and 4 at 2.75 Å) [YS₆ octahedron, angles 83 to 97°]", "Sn": "6 S at 2.60 Å [SnS₆ octahedron]", "S1": "3 Y at 2.72 Å and 3 Tl at 3.22 Å", "S2": "1 Sn at 2.60 Å, 2 Y at 2.75 Å and 2 Tl at 3.20 Å"}, "shortest_distances_of_other_pairs_Å": {"Tl–Tl": 3.93, "Y–Y": 3.93, "Y–Sn": 3.93}, "lowest_mixture_of_other_formulas": [{"formula": "TlYS2", "space_group": "R-3m", "share_of_atoms": 0.8, "formation_energy_eV_per_atom": -1.736, "structure_is_from": "the Materials Project"}, {"formula": "SnS2", "space_group": "P-3m1", "share_of_atoms": 0.2, "formation_energy_eV_per_atom": -0.521, "structure_is_from": "the Materials Project"}], "energy_above_that_mixture_meV_per_atom": 37}, "structure": {"cell": {"a": 7.863, "c": 22.67}, "sites": [["Tl", "9d", 0.5, 0, 0.5], ["Y", "9e", 0.5, 0, 0], ["Sn", "3a", 0, 0, 0], ["S", "6c", 0, 0, 0.2672], ["S", "18h", 0.158, 0.842, 0.0644]], "relaxed_in": "r²SCAN+rVV10", "before_relaxation": {"source": "a calculated one from the Alexandria database", "space_group": "R-3m", "cell": {"a": 7.945, "c": 22.93}, "sites": [["Tl", "9d", 0.5, 0, 0.5], ["Y", "9e", 0.5, 0, 0], ["Sn", "3a", 0, 0, 0], ["S", "6c", 0, 0, 0.2679], ["S", "18h", 0.1583, 0.8417, 0.0639]]}}, "notes_on_the_results": {"notes": ["With a gap as narrow as this crystal's, r²SCAN+rVV10 can put the wrong valley lowest, as it does in Ge.", "Through its 6 S, Tl shares edges with 4 Tl, 4 Y and 2 Sn, and corners with 6 Y. Through its 6 S, Y shares edges with 4 Tl, 4 Y and 2 Sn, and corners with 6 Tl. Through its 6 S, Sn shares edges with 6 Tl and 6 Y.", "The formation energy is relative to hcp Tl, hcp Y (ferromagnetic in r²SCAN+rVV10, unlike the real metal; the moments lower that metal by about 40 meV per Y atom), grey Sn and orthorhombic S₈.", "No moments survive from a start with parallel spins.", "The band gap is indirect, from the zone-boundary point k = (0, 0, 1.5) to Γ. The least direct gap lies at the zone-boundary point k = (0, 0, 1.5). Here k is in the reciprocal axes of the conventional cell.", "Spin–orbit coupling changes the gap by at most a third, and on average narrows the direct gaps by under a third of the least one, so the bands are taken not to be inverted by it.", "In r²SCAN+rVV10, a gap as narrow as this crystal's is often half the real one, or less."], "on_the_method": {"known_error": "On compounds with a large volume per atom in our tests, it missed measured formation enthalpies by 0.06 eV per atom and volumes by 1.7% on average. Its competing phases and elements may have used any of our builds. Put on one zero, their energies agreed within 0.13 meV per atom in nine of ten, but about one magnetic run in fifty ended in another state."}}, "run_times": {"relaxation_and_ground_state": ["The learned potential PET-MAD, first guess at the structure, which DFT may not use (15 atoms): 17 s on 4 vCPUs (Intel Xeon).", "Our DFT code, r²SCAN+rVV10 single point, 5 runs (15 atoms): from 13 s (50 k-points, light settings) to 25 s (25 k-points, spin-polarised) on 4 vCPUs (Intel Xeon), summing to 97 s.", "Our DFT code, r²SCAN+rVV10 relaxation, 2 runs (15 atoms): 12 s (100 k-points, 2 steps) and 20 s (4×4×4 k-mesh, 6 steps) on 16 vCPUs (Intel Xeon).", "Our DFT code, r²SCAN+rVV10 single point with band energies, 2 runs (15 atoms, 4×4×4 k-mesh): 6 s (bands at 50 k-points) and 6 s (bands at 24 k-points) on 16 vCPUs (Intel Xeon).", "Our DFT code, r²SCAN+rVV10+SOC single point with band energies, 2 runs (15 atoms, 50 k-points): 24 s (with a search for the band edges over many further k-points) and 26 s (bands at 10 k-points) on 16 vCPUs (Intel Xeon).", "Together these used 33 vCPU-minutes."]}}